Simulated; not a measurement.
{"formula": "ScHf3Zr3N8", "space_group": "R-3m", "property": "Bader charges", "method": {"name": "r²SCAN, with Bader's analysis of the density", "program": "our DFT code", "known_error": "In our tests on over 100 crystals, our DFT code's and VASP's mean charges of an element differed by 0.01 e in the median, and by about 0.3 e at most, in perchlorates, where our DFT code's match a calculation with all the electrons."}, "notes": ["Sites are numbered by element in the order of the structure's list, and are given only where an element's atoms differ by 0.05 e or more.", "A Bader charge is not an oxidation state: in a salt it's usually smaller, and in an alloy it also counts how the atoms share the space.", "Our own script averages the atoms' charges, and gives any maximum of the density on a bond between two like atoms of a non-metal or metalloid to those atoms.", "Electrons between the atoms, as in an electride, count as an atom's unless the density has a maximum there.", "The values leave out spin–orbit coupling."], "values": {"mean_charges_e": {"Sc": 1.83, "Hf": 2.23, "Zr": 2.13, "N": -1.86}, "charges_of_unlike_sites_e": {"N1": -1.97, "N2": -1.83}, "mean_basin_volumes_Å3": {"Sc": 8.0, "Hf": 10.9, "Zr": 11.3, "N": 13.7}}, "structure": {"cell": {"a": 6.373, "c": 15.675}, "sites": [["Sc", "3a", 0, 0, 0], ["Hf", "9e", 0.5, 0, 0], ["Zr", "9d", 0.5, 0, 0.5], ["N", "6c", 0, 0, 0.2521], ["N", "18h", 0.1623, 0.8377, 0.0793]], "relaxed_in": "r²SCAN", "starting_structure": "a calculated one from the Alexandria database"}, "ground_state": {"method": "r²SCAN", "program": "our DFT code", "energy_above_hull_meV_per_atom": 41, "magnetic_order": "none"}, "run_times": {"this_property": ["Our DFT code, r²SCAN single point with Bader charges (15 atoms, 8×8×8 k-mesh): 31 s on 4 vCPUs (AMD EPYC)."]}}